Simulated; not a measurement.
{"title": "A matched pair for the selective deposition of HfO₂: Hf(NMe₂)₄, with SiMe(NMe₂)₃ as the inhibitor, on W(110) and on HfO₂", "precursor": "Hf(NMe₂)₄ [tetrakis(dimethylamido)hafnium]", "inhibitor": "SiMe(NMe₂)₃ [tris(dimethylamino)(methyl)silane]", "series": ["Selective deposition: Hf(NMe₂)₄ [tetrakis(dimethylamido)hafnium], after each inhibitor, on two surfaces. The first is bare W(110), and the second is amorphous HfO₂ with 6.7 OH per nm²"], "method": "Plane-wave PAW DFT, on periodic slabs. Learned potentials quenched any glass and proposed the poses and paths, and r²SCAN+rVV10 refined the lowest, so it gives the structures, bond lengths and charges. The other functionals' energies are single points on those structures, with hybrids only where the slab has a gap. A lower pose or path may exist, and only a few sorts of first reaction were searched. On a layer those were up to three sorts at what is left of the surface, and one attack on the inhibitor.", "known_errors": "Such calculations failed our test of whether they predict a measured selectivity. A kinetic rule, which we fixed beforehand, turned their energies into a call of growth on one surface, on the other, or with no selectivity. It was right for 22 of 50 published cases (44%), where always saying “no selectivity” is right for 25. Of the 25 selective cases it got 6 and had 3 backwards, and it called 9 of the other 25 selective. Where all the functionals agreed it was right for 19 of 38. On 24 further cases it got 11, as does that same guess. This tests the slabs, the energies and that rule together, and says nothing of any one energy's accuracy. The simpler comparisons of rates that are given here weren't tested themselves, and neither they nor the methods' agreement should be read as a forecast of whether or where a film grows. Each surface is one small, ideal patch, which is taken to stay as it is. A rate is that of the most reactive site that was found, however scarce, so a face with few such sites can seem as reactive as one with many. Steps, grain boundaries, dirt, later reactions, the precursor's decomposition in the gas and the growth of nuclei are left out, so a ratio of first steps' rates isn't a film's selectivity. This method's transition states missed our check against measurements: r²SCAN+rVV10 put 18 of 19, mostly of small molecules on silicon and metals, lower against the gas than experiments do, and was off by 0.38 eV on average (76% of their mean size, or 3.7 decades in a rate at 250 °C), and rev-vdW-DF2 by 0.30 eV (59%). A second check judged r²SCAN+rVV10's mean errors by pass marks that we fixed beforehand. Its measurements are mostly of small molecules, and its desorptions mostly of weakly bound ones, near 200 K. The 55 free-energy barriers to desorption from metals were 22% off, mostly too high, which passes, but is no better than guessing one value for all (rev-vdW-DF2 was 30% off, mostly too low, and misses). Without Au and Ag r²SCAN+rVV10's error is 32%, which would miss. The 31 on bare oxides and graphite were 18% off, which passes (rev-vdW-DF2 was 29% off, and misses). The 20 prefactors of desorption were 1.5 decades off, mostly too high, which only just passes, but is no better than guessing one value for all. The 16 free-energy barriers to a first reaction on metals were 26% off, mostly too low, which misses (rev-vdW-DF2 was 26% off, mostly too low, and misses). The 14 free-energy barriers to a layer's decomposition on metals were 51% off, mostly too high, which misses, and is no better than guessing one value for all (rev-vdW-DF2 was 50% off, and misses). The worst was four times too high, in a perfect layer that left its fragments no free site, and 3 more layers gave no value. The 10 chances that a precursor reacts at a collision were 4.2 decades off, too high in 8, which misses, and is no better than guessing one value for all (rev-vdW-DF2 was 4.0 decades off, too high in 8, and misses). About half of those references are our estimates from the dose that saturates a face, whereas the calculation is for its best site. The 12 chances that H₂ or CH₄ reacts at a collision with a metal were 1.6 decades off, too high in 12, which passes (rev-vdW-DF2 was 1.0 decades off, too high in 10, and passes). The 43 full layers' densities were 27% off, which misses. On metals the outcome was right for 42 of 43 molecules that react on heating, and 18 of 27 that leave whole, which misses. Another 5 of its slowest cases hadn't ended. No rate was checked for a precursor of Mo, Ru or Hf, on a native oxide, or for any precursor on a layer.", "definitions": "Energies are electronic ones, in eV, with no zero-point term. A binding energy, a top and a reaction energy count from the surface and the molecule apart, and are negative where they lie lower. A reaction's top is its highest saddle, or what stands in for one, and its products may lie higher still. Its barrier is that top above the whole molecule's bound state, as it's given. No barrier was searched between that state and the gas or a path's start, so the desorption barrier is taken as the binding's size. A reaction's values are those of the site where its path was followed, and its product may lie lower at another. A table of the fastest reaction's rates takes each method's own fastest at each temperature. But on a layer each reaction's way in from the gas was followed too, and gives the top where it's the harder step. A layer's loss counts from the intact layer, with any co-reactant apart. It's that of one of the better-held molecules, so a weaker one may go sooner, and the last ones later. A method that has no value for it is given r²SCAN+rVV10's in the fates. Those and the uptakes are a freshly dosed layer's, before any co-reactant. A star marks what is bound to the surface, and ·H a molecule or ligand that has taken up a hydrogen.", "rates": {"about": "Rates are by transition-state theory, from each named method's energies on r²SCAN+rVV10's structures, with a value for each temperature. The spread is the range of the methods' logarithms. rev-vdW-DF2 and optB88-vdW are close kin, so their agreement shows little. Gases are ideal, with their translation, rigid rotation, symmetry number and spin. Calculated vibrations are r²SCAN+rVV10's harmonic ones, of the whole molecule and of the surface's light atoms that it engages. A small imaginary one counts as real, and any under 50 cm⁻¹ is raised to that. Estimated vibrations come from a rule of ours, which turns a gas's rigid motions into soft vibrations and is fitted to calculated ones, so their prefactors are only typical ones. On 919 calculated states, most of them outside that fit, it misses the free energy's thermal part by 12% on average (about 13-fold in a rate at 280 °C), and by far more with bulky ligands, so it's shifted to match a like calculated state where there is one. For a bulky precursor that is bonded or reacting on an insulator's layer, that shift instead comes from fits of ours to how tightly its structure is held, made on about 4,000 calculated states. With each face left out in turn, they miss those states' thermal part by 5% on average (about threefold in a rate at 250 °C). They're less sure in the most crowded states, and at a top that is no saddle. On a conductor's layer the same fits are used, and are less sure, since they were made on insulators. They're corrected there by half of their mean miss on the clean face, for that precursor or else for others. Every site is taken to cover 0.2 nm², to match the calculated one, to ignore its neighbours and to trap each molecule that strikes it while it's empty. Desorption follows from that by detailed balance. “At once” marks a constant over kT/h, about 10¹³ s⁻¹, where this theory fails and no spread is given. A reaction's rate is how fast an unreacted site is converted for good, if that were its only reaction. A product can fall back until its by-product leaves, or until a further step uses it up, which is assumed to take a second. Only the time that a site spends unreacted is counted, so a rate can exceed that step's. An H atom that splits off an arriving molecule on a metal is assumed not to return. The rate includes the wait for a molecule, so it can't exceed the collisions, and methods that all reach that limit may still differ on the barrier. Tunnelling, other conformers and a weakly bound molecule's free gliding are left out, so the spread isn't the whole error. These are single steps on an ideal face, and not rates of growth.", "celsius": [150, 250, 350], "pressures_Pa": {"precursor": 10, "inhibitor": 100}}, "surfaces": {"W(110)": {"is": "bare W(110)", "work_function_eV": {"r²SCAN+rVV10": 4.99}}, "HfO₂": {"is": "amorphous HfO₂ with 6.7 OH per nm²", "note": "This is one patch of 1.2 nm² of one glass, whose sites differ from each other and from other patches'.", "slab's_band_edges_from_the_vacuum_eV": {"r²SCAN+rVV10": {"highest_filled": -5.69, "lowest_empty": -1.4}, "HSE06-D3(BJ)": {"highest_filled": -6.39, "lowest_empty": -1.07}}}}, "precursor_on_the_clean_surfaces": {"W(110)": {"cell": "1.13 nm², 64 atoms before the gas, 3×3 k-points and 510 eV", "whole_molecule": {"held_by": "3 bonds between its Hf and the face's W and 3 bonds between its N and the face's W", "shortest_distances_Å": {"its Hf to the face's W": 2.97, "its N to the face's W": 2.3}, "its_most_stretched_bond": "Hf–N, by 7%", "bader_charge_of_the_bound_molecule_e": -0.37, "binding_energy_eV": {"r²SCAN+rVV10": -4.02, "rev-vdW-DF2": -3.41, "optB88-vdW": -3.36, "spread": "0.66 eV (16%)"}, "vibrations": "calculated", "desorption": {"log10_rate_constant_per_second": {"r²SCAN+rVV10": [-23.7, -14.6, -8.5], "rev-vdW-DF2": [-16.6, -8.8, -3.6], "optB88-vdW": [-15.9, -8.3, -3.2], "spread": [7.8, 6.3, 5.3]}}}, "fastest_reaction_by_r²SCAN+rVV10_at_250_C": {"equation": "Hf(NMe₂)₄ → C₈H₂₃HfN₄* + H*, by C–H scission", "sort": "scission of one of its C–H bonds", "lengths_at_its_top_Å": {"C–H, parting": 1.48}, "bader_charge_of_the_gas's_atoms_at_its_end_e": -1.24, "barrier_eV": {"r²SCAN+rVV10": 0.4, "rev-vdW-DF2": 0.37, "optB88-vdW": 0.44, "spread": "0.07 eV (18%)"}, "reaction_energy_eV": {"r²SCAN+rVV10": -4.89, "rev-vdW-DF2": -4.13, "optB88-vdW": -3.96, "spread": "0.93 eV (19%)"}, "vibrations": "calculated"}, "log10_rate_of_the_fastest_reaction_per_site_per_second": {"r²SCAN+rVV10": [4.1, 4.1, 4.0], "rev-vdW-DF2": [4.1, 4.1, 4.0], "optB88-vdW": [4.1, 4.1, 4.0], "spread": [0.0, 0.0, 0.0]}, "other_reactions": [{"equation": "Hf(NMe₂)₄ → Hf(NMe₂)₃* + NMe₂*", "doubts": ["Some of these results are doubtful; see the notes after them."], "r²SCAN+rVV10": {"reaction_energy_eV": -4.24}, "notes_on_the_results": {"doubts": ["At 250 °C its product mostly falls back.", "One of its bonds parts where no saddle was located, so its saddle is that of another stage."]}}]}, "HfO₂": {"cell": "1.19 nm², 105 atoms before the gas, 1×1 k-points and 540 eV", "doubts": ["Some of these results are doubtful; see the notes after them."], "whole_molecule": {"held_by": "1 bond between its Hf and the face's O, 1 bond between its N and the face's Hf and 1 hydrogen bond between its N and the face's H", "shortest_distances_Å": {"its Hf to the face's O": 2.13, "its N to the face's Hf": 2.33, "its N to the face's H": 1.88}, "its_most_stretched_bond": "Hf–N, by 11%", "bader_charge_of_the_bound_molecule_e": 0.07, "binding_energy_eV": {"r²SCAN+rVV10": -2.19, "rev-vdW-DF2": -1.83, "optB88-vdW": -2.14, "HSE06-D3(BJ)": -2.18, "ωB97M-V": -2.24, "spread": "0.41 eV (19%)"}, "vibrations": "calculated", "desorption": {"log10_rate_constant_per_second": {"r²SCAN+rVV10": [-2.5, 2.2, 5.5], "rev-vdW-DF2": [1.7, 5.7, 8.3], "optB88-vdW": [-1.9, 2.7, 5.9], "HSE06-D3(BJ)": [-2.4, 2.3, 5.5], "ωB97M-V": [-3.2, 1.7, 5.0], "spread": [4.9, 4.0, 3.3]}}}, "fastest_reaction_by_r²SCAN+rVV10_at_250_C": {"equation": "O–H* + Hf(NMe₂)₄ → O–Hf(NMe₂)₃* + HNMe₂", "doubts": ["Some of these results are doubtful; see the notes after them."], "sort": "exchange of its NMe₂ with the face's O–H", "lengths_at_its_top_Å": {"O–H, parting": 1.1, "H–N, forming": 1.5, "Hf–O, forming": 2.56}, "barrier_eV": {"r²SCAN+rVV10": 0.13, "rev-vdW-DF2": 0.16, "optB88-vdW": 0.12, "HSE06-D3(BJ)": 0.13, "ωB97M-V": 0.11, "spread": "0.05 eV (38%)"}, "desorption_barrier_of_the_by_product_eV": {"r²SCAN+rVV10": 1.08, "rev-vdW-DF2": 0.94, "optB88-vdW": 1.08, "HSE06-D3(BJ)": 0.92, "ωB97M-V": 1.17, "spread": "0.25 eV (23%)"}, "vibrations": "calculated and estimated", "notes_on_the_results": {"doubts": ["Another proposed path, which might be lower, came to nothing in DFT."]}}, "log10_rate_of_the_fastest_reaction_per_site_per_second": {"r²SCAN+rVV10": [4.1, 4.1, 4.0], "rev-vdW-DF2": [4.1, 4.1, 3.9], "optB88-vdW": [4.1, 4.1, 4.0], "HSE06-D3(BJ)": [4.1, 4.1, 4.0], "ωB97M-V": [4.1, 4.1, 4.0], "spread": [0.0, 0.0, 0.1]}, "other_reactions": [{"equation": "Hf(NMe₂)₄ → HfC₈H₂₄N₄(H)*, with what it took from the face in brackets", "no_result": "DFT followed it, but its top, its product or its rate was unsound, so its values are left out. As calculated it wasn't clearly faster than those that are given, though it might be."}, {"equation": "Hf(NMe₂)₄ → Hf(NMe₂)₃* + NMe₂*", "no_result": "DFT followed it, but its top, its product or its rate was unsound, so its values are left out. As calculated it wasn't clearly faster than those that are given, though it might be."}], "notes_on_the_results": {"doubts": ["The face has rearranged under the bound molecule, in that 1 of its Hf–O bonds parted. The binding includes that, and no barrier to it was searched for."]}}}, "inhibitor_on_the_clean_surfaces": {"W(110)": {"cell": "1.13 nm², 64 atoms before the gas, 3×3 k-points and 510 eV", "whole_molecule": {"held_by": "3 bonds between its N and the face's W", "shortest_distances_Å": {"its N to the face's W": 2.3}, "its_most_stretched_bond": "Si–N, by 8%", "bader_charge_of_the_bound_molecule_e": -0.33, "binding_energy_eV": {"r²SCAN+rVV10": -1.98, "rev-vdW-DF2": -1.6, "optB88-vdW": -1.55, "spread": "0.43 eV (22%)"}, "vibrations": "calculated", "desorption": {"log10_prefactor_per_second_at_250_C": 21.8, "log10_rate_constant_per_second": {"r²SCAN+rVV10": [-0.9, 3.4, 6.4], "rev-vdW-DF2": [3.6, 7.1, 9.4], "optB88-vdW": [4.3, 7.6, 9.9], "spread": [5.2, 4.2, 3.5]}}}, "fastest_reaction_by_r²SCAN+rVV10_at_250_C": {"equation": "SiMe(NMe₂)₃ → SiMe(NMe₂)₂* + NMe₂*", "doubts": ["Some of these results are doubtful; see the notes after them."], "sort": "scission of its Si–NMe₂ bond", "lengths_at_its_top_Å": {"Si–N, parting": 2.11}, "bader_charge_of_the_gas's_atoms_at_its_end_e": -1.01, "barrier_eV": {"r²SCAN+rVV10": 0.05, "rev-vdW-DF2": 0.05, "optB88-vdW": 0.11, "spread": "0.06 eV"}, "top_eV": {"r²SCAN+rVV10": -1.93, "rev-vdW-DF2": -1.56, "optB88-vdW": -1.43, "spread": "0.50 eV (26%)"}, "reaction_energy_eV": {"r²SCAN+rVV10": -3.87, "rev-vdW-DF2": -3.42, "optB88-vdW": -3.35, "spread": "0.52 eV (13%)"}, "vibrations": "calculated", "log10_prefactor_per_second_at_250_C": 12.4, "notes_on_the_results": {"doubts": ["Its reaction energy is that of a lower form of the product, to which no way was calculated."]}}, "log10_rate_of_the_fastest_reaction_per_site_per_second": {"r²SCAN+rVV10": [5.3, 5.2, 5.2], "rev-vdW-DF2": [5.3, 5.2, 5.2], "optB88-vdW": [5.3, 5.2, 5.2], "spread": [0.0, 0.0, 0.0]}, "other_reactions": [{"equation": "SiMe(NMe₂)₃ → C₇H₂₀N₃Si* + H*, by C–H scission", "doubts": ["Some of these results are doubtful; see the notes after them."], "r²SCAN+rVV10": {"top_eV": -1.53, "reaction_energy_eV": -2.82}, "notes_on_the_results": {"doubts": ["Another proposed path, which might be lower, came to nothing in DFT.", "Its reaction energy is that of a lower form of the product, to which no way was calculated."]}}]}, "HfO₂": {"cell": "1.19 nm², 105 atoms before the gas, 1×1 k-points and 540 eV", "whole_molecule": {"held_by": "2 hydrogen bonds between its N and the face's H", "shortest_distances_Å": {"its N to the face's H": 1.74}, "bader_charge_of_the_bound_molecule_e": 0.08, "binding_energy_eV": {"r²SCAN+rVV10": -1.25, "rev-vdW-DF2": -1.04, "optB88-vdW": -1.35, "HSE06-D3(BJ)": -1.34, "ωB97M-V": -1.24, "spread": "0.31 eV (25%)"}, "vibrations": "calculated", "desorption": {"log10_prefactor_per_second_at_250_C": 19.8, "log10_rate_constant_per_second": {"r²SCAN+rVV10": [6.2, 8.8, 10.5], "rev-vdW-DF2": [8.6, 10.8, 12.2], "optB88-vdW": [5.0, 7.8, 9.7], "HSE06-D3(BJ)": [5.1, 7.9, 9.8], "ωB97M-V": [6.3, 8.9, 10.6], "spread": [3.6, 3.0, 2.5]}}}, "fastest_reaction_by_r²SCAN+rVV10_at_250_C": {"equation": "O–H* + SiMe(NMe₂)₃ → O–SiMe(NMe₂)₂* + HNMe₂", "sort": "exchange of its NMe₂ with the face's O–H", "lengths_at_its_top_Å": {"O–H, parting": 2.12, "H–N, forming": 1.02, "Si–O, forming": 2.1}, "barrier_eV": {"r²SCAN+rVV10": 1.09, "rev-vdW-DF2": 1.08, "optB88-vdW": 1.09, "HSE06-D3(BJ)": 1.13, "ωB97M-V": 1.03, "spread": "0.10 eV (9%)"}, "top_eV": {"r²SCAN+rVV10": -0.16, "rev-vdW-DF2": 0.04, "optB88-vdW": -0.26, "HSE06-D3(BJ)": -0.21, "ωB97M-V": -0.21, "spread": "0.30 eV (188%)"}, "reaction_energy_with_the_by_product_in_the_gas_eV": {"r²SCAN+rVV10": -1.08, "rev-vdW-DF2": -0.91, "optB88-vdW": -1.12, "HSE06-D3(BJ)": -1.23, "ωB97M-V": -1.08, "spread": "0.32 eV (30%)"}, "desorption_barrier_of_the_by_product_eV": {"r²SCAN+rVV10": 0.55, "rev-vdW-DF2": 0.5, "optB88-vdW": 0.65, "HSE06-D3(BJ)": 0.61, "ωB97M-V": 0.57, "spread": "0.15 eV (27%)"}, "vibrations": "calculated", "log10_prefactor_per_second_at_250_C": 11.5}, "log10_rate_of_the_fastest_reaction_per_site_per_second": {"r²SCAN+rVV10": [-3.1, -3.1, -3.1], "rev-vdW-DF2": [-5.3, -4.9, -4.7], "optB88-vdW": [-2.3, -2.1, -2.3], "HSE06-D3(BJ)": [-2.8, -2.6, -2.7], "ωB97M-V": [-2.4, -2.6, -2.7], "spread": [3.0, 2.8, 2.4]}, "other_reactions": [{"equation": "SiMe(NMe₂)₃ → SiMe(NMe₂)₂* + NMe₂*", "r²SCAN+rVV10": {"top_eV": 0.26, "reaction_energy_eV": -1.02}}]}}, "inhibitor_layers": {"W(110)": {"form": "a layer of SiC₅H₁₅N₂ and C₂H₆N from SiMe(NMe₂)₃, held by Si–W and N–W bonds (SiMe(NMe₂)₃ → SiC₅H₁₅N₂* + C₂H₆N*)", "molecules_in_the_cell": 2, "molecules_per_nm2": 1.3, "height_Å": 4.7, "bonds_to_the_face_of_its_largest_fragment": {"Si–W": {"for_each_molecule": 1.5, "mean_Å": 2.61}, "N–W": {"for_each_molecule": 2.0, "mean_Å": 2.32}}, "share_of_the_face_hidden_from_above": 0.91, "widest_opening_from_above_Å": 1.6, "widest_opening_with_one_missing_Å": 6.8, "energy_of_adding_the_first_eV": {"r²SCAN+rVV10": -3.89, "rev-vdW-DF2": -3.51, "optB88-vdW": -3.45, "spread": "0.44 eV (11%)"}, "loss_by_heat": {"equation": "C₅H₁₅N₂Si* → CH₃* + C₄H₁₂N₂Si*", "doubts": ["Some of these results are doubtful; see the notes after them."], "top_eV": {"r²SCAN+rVV10": 1.2, "rev-vdW-DF2": 1.13, "optB88-vdW": 1.16, "spread": "0.07 eV (6%)"}, "reaction_energy_eV": {"r²SCAN+rVV10": 1.14, "rev-vdW-DF2": 1.05, "optB88-vdW": 1.06, "spread": "0.09 eV (8%)"}, "vibrations": "calculated and estimated", "log10_rate_of_crossing_its_top_per_molecule_per_second": {"r²SCAN+rVV10": [-1.1, 1.6, 3.4], "rev-vdW-DF2": [-0.2, 2.3, 4.0], "optB88-vdW": [-0.5, 2.0, 3.8], "spread": [0.9, 0.7, 0.6]}, "notes_on_the_results": {"doubts": ["By r²SCAN+rVV10 at 250 °C its product mostly falls back, so its rate of crossing is an upper limit on its decomposing by this path.", "A stretch of its way has no located saddle, and a higher one may lie there.", "In C₅H₁₅N₂Si* → CH₃* + C₄H₁₂N₂Si* nothing was followed to the gas. Its products lie where the path ended, which may be far above their lowest places. So the molecule may decompose nearly as fast as it crosses that top.", "Its molecules also rest on the face by a fully bonded N, O or S. Scissions at that atom weren't searched, so the layer may go far sooner than this."]}}}, "HfO₂": {"form": "a layer of SiC₅H₁₅N₂ from SiMe(NMe₂)₃, held by Si–O bonds, in place of some of the face's H (SiMe(NMe₂)₃ + H* → SiC₅H₁₅N₂* + C₂H₇N)", "molecules_in_the_cell": 2, "molecules_per_nm2": 1.7, "height_Å": 4.0, "bonds_to_the_face": {"Si–O": {"for_each_molecule": 1.0, "mean_Å": 1.63}}, "hydrogen_bonds": {"the face's O–H to its N": {"for_each_molecule": 1.0, "mean_Å": 1.84}}, "share_of_the_face_hidden_from_above": 0.74, "widest_opening_from_above_Å": 3.2, "widest_opening_with_one_missing_Å": 7.4, "face's_protons_left_in_the_cell": {"O–H": 6}, "energy_of_adding_the_first_eV": {"r²SCAN+rVV10": -1.46, "rev-vdW-DF2": -1.27, "optB88-vdW": -1.47, "HSE06-D3(BJ)": -1.6, "ωB97M-V": -1.42, "spread": "0.33 eV (23%)"}, "notes_on_the_results": {"doubts": ["By r²SCAN+rVV10 this form wouldn't be taken up in 100 s at 100 Pa and then stay for a second, between 100 and 300 °C, so the layer may not form."]}}}, "precursor_on_a_full_layer": {"W(110)": {"note": "These take the layer as given, though r²SCAN+rVV10 doesn't show it to stay at 250 or 350 °C.", "cell": "1.48 nm², with 148 atoms in the slab and its layer, 2×2 k-points and a cutoff of 510 eV", "doubts": ["Some of these results are doubtful; see the notes after them."], "whole_molecule": {"held_by": "no bond or hydrogen bond, going by distances", "shortest_distances_Å": {"its H to an inhibitor's H": 2.22}, "height_of_its_Hf_above_the_undisturbed_layer's_highest_heavy_atom_Å": 3.5, "bader_charge_of_the_bound_molecule_e": 0.0, "binding_energy_eV": {"r²SCAN+rVV10": -0.93, "rev-vdW-DF2": -0.8, "optB88-vdW": -1.08, "spread": "0.28 eV (30%)"}, "vibrations": "estimated", "desorption": {"log10_prefactor_per_second_at_250_C": 19.1, "log10_rate_constant_per_second": {"r²SCAN+rVV10": [9.3, 11.2, 12.5], "rev-vdW-DF2": [10.9, 12.5, "at once"], "optB88-vdW": [7.5, 9.8, 11.3], "spread": [3.4, 2.7, null]}}}, "fastest_reaction_by_r²SCAN+rVV10_at_250_C": {"equation": "Hf(NMe₂)₄ → C₈H₂₃HfN₄* + H*, by C–H scission", "doubts": ["Some of these results are doubtful; see the notes after them."], "sort": "scission of one of its C–H bonds", "lengths_at_its_top_Å": {"C–H, parting": 1.81}, "barrier_eV": {"r²SCAN+rVV10": 1.8, "rev-vdW-DF2": 1.86, "optB88-vdW": 1.94, "spread": "0.14 eV (8%)"}, "top_eV": {"r²SCAN+rVV10": 0.87, "rev-vdW-DF2": 1.07, "optB88-vdW": 0.86, "spread": "0.21 eV (24%)"}, "reaction_energy_eV": {"r²SCAN+rVV10": 0.04, "rev-vdW-DF2": 0.31, "optB88-vdW": 0.06, "spread": "0.27 eV"}, "vibrations": "estimated", "log10_prefactor_per_second_at_250_C": 11.5, "notes_on_the_results": {"doubts": ["By r²SCAN+rVV10 at 250 °C its H could return within a second, so its rate holds only if that H is carried off.", "Its saddle wasn't followed down to the reactants and the products.", "Its product has a HfC₈H₂₃N₄ with no bond to the face or the layer. Whether that would stay wasn't calculated.", "The search moved inhibitors by up to 2.5 Å across the face, and the energies include that. No barrier to those moves was calculated, so the layer may block more than this shows."]}}, "log10_rate_of_the_fastest_reaction_per_site_per_second": {"r²SCAN+rVV10": [-12.8, -11.1, -9.9], "rev-vdW-DF2": [-15.2, -13.0, -11.5], "optB88-vdW": [-12.7, -11.0, -9.8], "spread": [2.5, 2.0, 1.7]}, "other_reactions": [{"equation": "Hf(NMe₂)₄ → Hf(NMe₂)₃* + NMe₂*", "doubts": ["Some of these results are doubtful; see the notes after them."], "r²SCAN+rVV10": {"top_eV": 1.84, "reaction_energy_eV": 1.18}, "notes_on_the_results": {"doubts": ["At 250 °C its product mostly falls back.", "The search moved inhibitors by up to 2.8 Å across the face, and the energies include that. No barrier to those moves was calculated, so the layer may block more than this shows."]}}], "notes_on_the_results": {"doubts": ["The search moved inhibitors by up to 2.6 Å across the face, and the energies include that. No barrier to those moves was calculated, so the layer may block more than this shows."]}}, "HfO₂": "It wasn't calculated, since this layer isn't shown to stay at any of these temperatures, by any of the methods."}, "precursor_on_a_layer_with_one_molecule_missing": {"W(110)": {"note": "These take the layer as given, though r²SCAN+rVV10 doesn't show it to stay at 250 or 350 °C.", "cell": "1.48 nm², with 116 atoms in the slab and its layer, 2×2 k-points and a cutoff of 510 eV", "not_searched": ["No further reaction was searched, since in the learned potential the precursor reacts freely with the face itself."], "whole_molecule": {"held_by": "bonding of its Hf to the face's W and bonding of its N to the face's W", "shortest_distances_Å": {"its Hf to the face's W": 2.92}, "height_of_its_Hf_above_the_undisturbed_layer's_highest_heavy_atom_Å": -1.1, "bader_charge_of_the_bound_molecule_e": -0.43, "binding_energy_eV": {"r²SCAN+rVV10": -2.25, "rev-vdW-DF2": -1.65, "optB88-vdW": -1.7, "spread": "0.60 eV (27%)"}, "vibrations": "estimated", "desorption": {"log10_prefactor_per_second_at_250_C": 25.0, "log10_rate_constant_per_second": {"r²SCAN+rVV10": [-1.0, 4.0, 7.3], "rev-vdW-DF2": [6.0, 9.7, 12.1], "optB88-vdW": [5.5, 9.3, 11.8], "spread": [7.0, 5.7, 4.8]}}}, "fastest_reaction_by_r²SCAN+rVV10_at_250_C": {"equation": "Hf(NMe₂)₄ → C₈H₂₃HfN₄* + H*, by C–H scission", "sort": "scission of one of its C–H bonds", "lengths_at_its_top_Å": {"C–H, parting": 1.45}, "barrier_eV": {"r²SCAN+rVV10": 0.37, "rev-vdW-DF2": 0.34, "optB88-vdW": 0.4, "spread": "0.06 eV (16%)"}, "top_eV": {"r²SCAN+rVV10": -1.88, "rev-vdW-DF2": -1.31, "optB88-vdW": -1.3, "spread": "0.58 eV (31%)"}, "reaction_energy_eV": {"r²SCAN+rVV10": -2.87, "rev-vdW-DF2": -2.19, "optB88-vdW": -2.21, "spread": "0.68 eV (24%)"}, "vibrations": "estimated", "log10_prefactor_per_second_at_250_C": 13.2}, "log10_rate_of_the_fastest_reaction_per_site_per_second": {"r²SCAN+rVV10": [4.1, 4.1, 4.0], "rev-vdW-DF2": [4.1, 4.0, 2.7], "optB88-vdW": [4.1, 4.0, 2.6], "spread": [0.0, 0.1, 1.4]}}, "HfO₂": "It wasn't calculated, since this layer isn't shown to stay at any of these temperatures, by any of the methods."}, "comparison": {"about": "These are calculated steps on ideal slabs, and no forecast of whether or where a film grows, even where the methods agree. A rule that we built on such steps called 22 of 50 published cases of selective deposition rightly (44%), where always saying “no selectivity” gets 25. What follows comes from the same states as the rates above. The precursor's uptake is how often an empty site gains it for at least a second. Where the bound molecule stays that long, every collision is assumed to count, less any that a calculated saddle before that state turns back. Otherwise it's the collisions times the chance of its likeliest reaction that leaves its central atom there. It has a range where a product can fall back or carry that atom off, or where the whole molecule, if it ignored its neighbours, would fill most sites but leaves within a second, as the further step that uses that state up takes a second or no time. Where r²SCAN+rVV10 has a by-product leave within that second, its calculated exit is the further step, and gives no range. By our own criterion the inhibitor stays where a lone molecule takes the layer's form within 100 s at 100 Pa, and then can't return to the gas within a second. A form that loses an H to a metal, or an acidic one to a bare metallic nitride's N or a metal's adsorbed O (whose hop to the metal is assumed), stays instead unless it's over 0.2 eV uphill in free energy, with that H adsorbed or gone as H₂ at 0.1 Pa, and always where we lack the H's energy. The layer is then taken to be complete, unless heat removes one of its molecules, or takes one over the top of a scission on a metal (other than a β hydrogen's), within a second, which may only thin it, and the precursor then has no rate. Nor has it where a form that wouldn't last crosses such a top, or loses one of two fragments other than H, sooner than it returns to the gas. Otherwise, where no form stays the surface is taken to be clean, though a few molecules may still break there, and where only another form does, whose layer wasn't calculated, the precursor has no rate. A layer is full by our own cut-off on what a further molecule gains, and a missing molecule's site is as it was before the inhibitor came. Further bonds, cross-links and reactions of a molecule's leftover ligands are left out, and only a few sorts of loss were searched. A form that has given off a by-product is assumed not to return, though on a hydroxylated oxide it might, by taking a neighbouring OH's proton.", "the_inhibitor's_fate": {"W(110)": {"note": "These leave out a possible way of decomposing, which wasn't searched.", "r²SCAN+rVV10": ["stays", "may decompose", "thins or decomposes"], "rev-vdW-DF2": ["stays", "thins or decomposes", "thins or decomposes"], "optB88-vdW": ["stays", "may decompose", "thins or decomposes"]}, "HfO₂": {"r²SCAN+rVV10": ["reacts too slowly to stay", "reacts too slowly to stay", "reacts too slowly to stay"], "rev-vdW-DF2": ["reacts too slowly to stay", "reacts too slowly to stay", "reacts too slowly to stay"], "optB88-vdW": ["reacts too slowly to stay", "reacts too slowly to stay", "reacts too slowly to stay"], "HSE06-D3(BJ)": ["reacts too slowly to stay", "reacts too slowly to stay", "reacts too slowly to stay"], "ωB97M-V": ["reacts too slowly to stay", "reacts too slowly to stay", "reacts too slowly to stay"]}}, "log10_of_the_precursor's_uptake_on_W(110)_over_that_on_HfO₂": {"without the inhibitor": {"r²SCAN+rVV10": [0.0, 0.0, 0.0], "rev-vdW-DF2": [0.0, 0.0, 0.2], "optB88-vdW": [0.0, 0.0, 0.0], "spread": [0.0, 0.0, 0.2]}}, "at_250_C": {"the inhibitor": "By r²SCAN+rVV10, on W(110) the inhibitor may decompose, and on HfO₂ it reacts too slowly to stay. On W(110) heat breaks up a better-held molecule of the layer in very roughly 10^-2 s (C₅H₁₅N₂Si* → CH₃* + C₄H₁₂N₂Si*, +1.1 eV), though its fragments lie so high, where its path ended, that they would nearly always rejoin. What that leaves can differ from the calculated gap. On HfO₂ the inhibitor would react in about 10^3.1 s, so a longer dose or a slightly lower barrier would leave some of it.", "without the inhibitor": "By r²SCAN+rVV10, on W(110) the precursor binds by 4.0 eV and stays, and is assumed to be taken up at every collision, which is an upper limit, as any barrier on its way in is left out. On HfO₂ the precursor is taken up by reacting (O–H* + Hf(NMe₂)₄ → O–Hf(NMe₂)₃* + HNMe₂), at about 10^4 s⁻¹. Its calculated uptake is within tenfold on the two by all 3 methods. It's over 1 s⁻¹ on both by all 3 methods."}}, "run_times": {"about": "Measured hours of all the calculations that this pair draws on, most of which other records share. A card is a GPU.", "programs": ["dft", "dft", "PET-MAD-S 1.6.0", "simple-dftd3 1.7"], "r²SCAN+rVV10": {"core_hours": 1259.56}, "rev-vdW-DF2": {"core_hours": 150.23}, "optB88-vdW": {"core_hours": 144.04}, "HSE06-D3(BJ)": {"core_hours": 45.01, "card_hours": 0.07}, "ωB97M-V": {"core_hours": 220.03, "card_hours": 0.15}, "searches, and other runs": {"core_hours": 386.76, "card_hours": 0.28}}}